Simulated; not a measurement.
{"formula": "K2PbNi(NO2)6", "space_group": "Fm-3", "property": "band gap", "method": {"name": "HSE06, without phonons or spin–orbit coupling, but for the values that name the coupling", "program": "dft", "known_error": "In our tests on 44 magnetic insulators of 3d metals, HSE06 missed the measured gap, mostly an edge of absorption, by 0.7 eV on average, and was usually too wide."}, "notes": ["Excitations within a partly filled d shell can absorb light far below this gap.", "That is with the moments along c, and is only an estimate, since a magnet's band edges may be other states in the two methods.", "The remaining notes are on the crystal's structure and ground state.", "r²SCAN+U can choose the wrong magnetic order, or give one to a crystal that really has none."], "caution": "The crystal's structure or ground state is in some doubt; see the notes after the results.", "structure": {"cell": {"a": 10.564}, "sites": [["K", "8c", 0.25, 0.25, 0.25], ["Pb", "4a", 0, 0, 0], ["Ni", "4b", 0.5, 0.5, 0.5], ["N", "24e", 0.303, 0, 0], ["O", "48h", 0, 0.1009, 0.2422]], "relaxed_in": "r²SCAN+U (U = 2.4 eV on Ni)", "starting_structure": "a measured one from the Crystallography Open Database"}, "values": {"band_gap_eV": 3.24, "gap_type": "direct", "valence_top_at": "X", "conduction_bottom_at": "X", "least_direct_gap_eV": 3.24, "band_gap_with_spin_orbit_eV": 3.22, "sizes_of_the_largest_moments_within_atomic_spheres_μB": {"Ni": 1.63}}, "ground_state": {"method": "r²SCAN+U", "program": "dft", "energy_above_hull_meV_per_atom": 112, "band_gap_eV": 1.89, "band_gap_with_spin_orbit_eV": 1.87, "magnetic_order": "ferromagnetic", "kind_of_order_is_decided_in_this_method": false}, "notes_on_the_results": {"notes": ["Both edges belong to the majority spin.", "The gap with spin–orbit coupling is HSE06's, less the 0.02 eV that the coupling takes from the gap in r²SCAN+U on this structure.", "The remaining notes are on the crystal's structure and ground state.", "The magnetic order is undecided, since the lowest states are too close to rank with confidence. The spins lie 7.5 Å or more apart and hardly couple, so they would be paramagnetic at all but the lowest temperatures.", "The gap depends on the order: in r²SCAN+U and on the same k-points, another state, with opposed spins and no net moment, has a gap that is 0.23 eV wider."]}, "run_times": {"this_property": ["HSE06 single point with band energies, 2 runs (22 atoms, 3×3×3 k-mesh, spin-polarised): 41 s (bands at 2 k-points) and 41 s (bands at 1 k-point) on 16 vCPUs (AMD EPYC)."]}}